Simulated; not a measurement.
{"formula": "LuWO4", "space_group": "I4_1/a", "property": "dielectric response", "method": {"name": "r²SCAN+U (U = 3 eV on W) finite displacements for the vibrations and the Born charges, by forces and Berry phases, and HSE06 perturbation theory for the electronic permittivity, at 0 K, in its magnetic order and averaged over that order's domains", "program": "dft", "known_error": "In our tests of this method on magnetic insulators in which HSE06 gave a value, most of them with a U, the electronic permittivity was typically 5% from the measured one (12 crystals, whose mean errors reached 10%), and the static one typically 7% (15, many measured at room temperature, whose mean errors reached 21%), but no tested crystal had a moment on a 4d or 5d metal."}, "notes": ["Perturbation theory here doesn't take r²SCAN with spin, so the electronic permittivity is HSE06's, on the same structure.", "The indices and the reflectance, at normal incidence, hold well below the gap and above the vibrations, and the polarisability is by Clausius and Mossotti's relation. A single permittivity is a mean over directions, and the single index and the reflectance follow from the mean electronic permittivity. The principal indices are listed lowest first, and the birefringence is their spread.", "Tensors have x along a and y in the plane of a and b, and a Born tensor is that of the atom at its site's listed position, with a row for each direction of the field.", "The listed frequencies are harmonic, at Γ and transverse, with each degenerate set given once, and a negative one is imaginary. Stability away from Γ wasn't calculated.", "The values leave out spin–orbit coupling.", "The remaining notes are on the crystal's structure and ground state.", "The gap in r²SCAN+U may be too narrow, but a U on Mo or W can also open a gap in a crystal that is really a metal.", "The magnetic orders were compared without spin–orbit coupling, which is strong on W, and can change which is lowest.", "r²SCAN+U can choose the wrong magnetic order, or give one to a crystal that really has none.", "A U can give moments to a compound with one d electron that really has none, as it does the metal SrVO₃, and VO₂, whose ions really pair."], "caution": "The crystal's structure or ground state is in some doubt; see the notes after the results.", "values": {"static_permittivity": null, "electronic_permittivity": 4.55, "ionic_permittivity": null, "refractive_index": 2.13, "principal_refractive_indices": [2.123, 2.137, 2.137], "birefringence": 0.014, "reflectance_below_the_gap": 0.131, "electronic_polarisability_Å3_per_formula_unit": 9.3, "static_permittivity_tensor": null, "electronic_permittivity_tensor": [[4.57, 0, 0], [0, 4.57, 0], [0, 0, 4.51]], "born_charges_e": [{"site": "Lu", "mean": 4.2, "tensor": [[4.42, 0.18, 0], [-0.18, 4.42, 0], [0, 0, 3.75]]}, {"site": "W", "mean": 5.26, "tensor": [[5.21, -0.17, 0], [0.17, 5.21, 0], [0, 0, 5.37]]}, {"site": "O", "mean": -2.37, "tensor": [[-2.23, -0.88, 0.41], [-0.88, -2.59, 0.61], [0.55, 0.83, -2.28]]}], "infrared_active_frequencies_cm-1": [-61, 124, 168, 185, 376, 419, 645, 652], "permittivity_that_each_adds": null, "other_optical_frequencies_cm-1": [48, 110, 159, 160, 197, 282, 303, 328, 333, 418, 476, 543, 711, 717, 817, 834], "highest_polar_longitudinal_frequency_cm-1": 819}, "structure": {"origin_choice": 2, "cell": {"a": 5.154, "c": 10.831}, "sites": [["Lu", "4a", 0, 0.25, 0.125], ["W", "4b", 0, 0.25, 0.625], ["O", "16f", 0.1808, 0.0095, 0.2913]], "relaxed_in": "r²SCAN+U (U = 3 eV on W)", "starting_structure": "a calculated one from the Alexandria database"}, "ground_state": {"method": "r²SCAN+U", "program": "dft", "energy_above_hull_meV_per_atom": 38, "magnetic_order": "antiferromagnetic"}, "notes_on_the_results": {"notes": ["The static permittivity is too unsure to count as a result. A vibration at Γ is imaginary, at 61i cm⁻¹, so in r²SCAN+U the crystal would distort, unless zero-point motion or heat holds it. The ions' response holds only at a minimum. Moving the atoms along the vibration at 61i cm⁻¹ would lower the space group to I4_1. From the electrons and the real vibrations alone, the static permittivity would be 20.0 in the plane of a and b and 17.5 along c, with a mean of 19.2. That leaves out a polar vibration that came out imaginary or at zero, so a real crystal's value may be far higher for a field along that vibration's dipole.", "The lowest optical vibration's kinetic energy is 44% W, 37% O and 19% Lu, and the highest one's 100% O.", "The structure's symmetry forbids piezoelectricity.", "For comparison, the crystal was relaxed again and calculated wholly in PBEsol, with a U of 6.2 eV on W. Its volume there is 2.4% smaller, and its space group is C2/c. Its gap on the k-mesh is then 1.82 eV. That gives a mean electronic permittivity of 5.06 and a static one of 18.7, with the lowest vibration at 101 cm⁻¹. That relaxation, and any run in PBEsol with phonons or Berry phases, count in this record's times, but not in its values.", "The remaining notes are on the crystal's structure and ground state.", "Another structure of this formula, one from the Materials Project in space group P2/c, lies 29 meV per atom below the crystal."]}, "run_times": {"this_property": ["r²SCAN+U finite-difference Γ-point phonons with their ground state (24 atoms, 64 k-points, spin-polarised): 25 min on 16 vCPUs (Intel Xeon).", "r²SCAN+U single point with Berry-phase polarisation, 37 runs (24 atoms, 90 k-points, spin-polarised): 18 to 99 s each on 16 vCPUs, summing to 40 min.", "HSE06 single point (24 atoms, 18 k-points, spin-polarised): 7.3 min on 16 vCPUs (Intel Xeon).", "HSE06 DFPT permittivity and Born charges with their ground state (24 atoms, 18 k-points, further k-points of its own for the field's response, spin-polarised): 8.8 min on 32 vCPUs (Intel Xeon).", "PBEsol+U single point, 3 runs (24 atoms, spin-polarised): from 9 s (40 k-points) to 33 s (160 k-points) on 16 vCPUs (AMD EPYC), summing to 52 s.", "PBEsol+U single point, 2 runs (24 atoms, 24 k-points, spin-polarised, light settings): 13 to 15 s each on 4 vCPUs (AMD EPYC).", "PBEsol+U search for the lowest filling of the orbitals, 2 runs (24 atoms, 12 k-points, spin-polarised, light settings): 23 s to 1.7 min each on 4 vCPUs (AMD EPYC).", "PBEsol+U relaxation, 2 runs (24 atoms, spin-polarised): 14 s (32 k-points, 2 steps) and 37 s (40 k-points, 10 steps) on 16 vCPUs (AMD EPYC).", "PBEsol+U single point with band energies, 2 runs (24 atoms, 160 k-points, spin-polarised): 25 s (bands at 16 k-points) and 42 s (bands at 102 k-points) on 16 vCPUs (AMD EPYC).", "PBEsol+U DFPT Γ-point phonons, permittivity and Born charges with their ground state (24 atoms, 64 k-points, further k-points of its own for the field's response, spin-polarised): 2.3 min on 16 vCPUs (AMD EPYC).", "Together these used 26 vCPU-hours."]}}